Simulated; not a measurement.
{"material": "I4/mcm W₅Si₃(110) on I4/mmm In(110)", "family": "joints between two conductors", "design": {"substrate": "In", "film": "W5Si3", "fit": 1}, "method": "One abrupt interface between two stoichiometric slabs in vacuum, at 0 K, with the film strained to the substrate. Indices are on the axes of each space group's standard setting. Each crystal was relaxed beforehand in r²SCAN+rVV10 in VASP. The learned potential PET-MAD ranked its faces and endings, and with D3 chose the arrangement, and but for magnetic metals and some other magnets set the film's thinning and inner displacements and each slab's far face, which DFT holds as they are. r²SCAN+rVV10 in our DFT code (PAW, 480 eV, dipole correction) relaxed up to 6 Å on each side of the interface, and the same atoms of each slab alone, for up to three pairs of endings. The values are those of the pair with the highest work of separation less the cost of its two cuts, which is the potential's less what the bare slabs gain in DFT.", "check_against_measurements": {"summary": "The works were compared with published values for 30 pairs. The 6 pairs of solid elements, whose values rest on estimated surface energies, were 0.27 J/m² off (root mean square), but the 24 of a metal on a carbide, nitride or boride, mostly measured as liquid drops and then raised by 28% (the median by which the solid metals' calculated surface energies exceed their liquids' measured surface tensions), were 1.3 J/m² too high on average, and their differences hardly beat predicting none (1.15 against 1.26 J/m²). The work functions of 41 faces, nearly all of elements, were 0.31 eV off, and 0.11 eV too low on average. Works between other compounds, and the distance, are unchecked. About a fifth of the library was added after this comparison: most of its magnets, ordered alloys and semimetals, every crystal of over 24 atoms, and those with Pr, Nd or a noble gas.", "properties": {"work of separation": {"bar": "missed, with an error in a change of 1.18 J/m², against a bar of 0.45 and 1.44 for predicting no change", "least_change_taken_as_resolved": "1.45 J/m²"}, "contact potential": {"bar": "missed, with an error in a change of 0.41 eV, against a bar of 0.30 and 0.82 for predicting no change", "least_change_taken_as_resolved": "0.45 eV"}}}, "warnings": ["Nothing tests how far the two crystals would react in time, or whether this interface could be grown. Other faces, endings or oxygen contents can give very different values."], "caution": "Some of these results are doubtful; see the notes after them.", "substrate": {"formula": "In", "space_group": "I4/mmm", "face": "(110)", "cells_in_the_ending": 1, "outer_planes_before_relaxing": "In, In at 2.3 Å", "bare_work_function_eV": 4.14}, "film": {"formula": "W5Si3", "space_group": "I4/mcm", "face": "(110)", "cells_in_the_ending": 1, "outer_planes_before_relaxing": "W₂Si, W₂ at 1.0 Å, W₂Si₂ at 2.4 Å", "on_the_relaxed_bare_face": "each element's outermost atom lies at a depth of 0.0 Å for Si and 0.3 Å for W", "note": "The lattice lengths are the unstrained crystal's, and the bare levels the strained film's.", "bare_work_function_eV": 4.68}, "fit": "1 cell of W₅Si₃(110) on 3 of In(110), with [001] along [001], in 33.1 Å² and 47 atoms; the film is strained by +3.4% and −4.2% in the plane and +0.2% along its normal", "values": {"work_of_separation_J_per_m2": 2.3, "shortest_distance_across_A": 2.86, "contact_potential_eV": 0.54}, "standard_errors": {}, "definitions": {"work_of_separation_J_per_m2": "The energy to part the interface into two relaxed slabs, with the film still strained.", "shortest_distance_across_A": "The shortest distance between an atom of the substrate and one of the film.", "contact_potential_eV": "The film's work function less the substrate's, on the bare faces that join."}, "search": ["the learned potential PET-MAD, with D3's dispersion, relaxed 30 placings of 3 pairs of endings, and has a work of separation of 2.46 J/m² for this one", "W₅Si₃ ends, before relaxing and in one cell of its face, in W₂Si, W₂ at 1.0 Å, W₂Si₂ at 2.4 Å"], "other_endings": ["in the same DFT with W₅Si₃ ending in Si, W₂Si at 1.0 Å, W₂ at 2.0 Å (the cut goes through a plane of Si₂, and leaves it partly filled, with Si), which ranks 0.59 J/m² behind: contact potential +0.83 eV and work of separation 1.84 J/m², with a bare work function of 4.97 eV for W₅Si₃ and Si–In nearest across (its joined cell's furthest atom, of In, moved 1.89 Å; less sure, for a rearranged joined cell)", "in the same DFT with W₅Si₃ ending in Si₂, W₂Si at 1.0 Å, W₂ at 2.0 Å, which ranks 0.97 J/m² behind: contact potential +0.65 eV and work of separation 1.39 J/m², with a bare work function of 4.79 eV for W₅Si₃ and Si–In nearest across (its joined cell's furthest atom, of In, moved 0.55 Å)"], "bonding": "shortest distance across 2.86 Å (W–In, the film's atom first); contacts within 1.17 times their covalent radii and 0.7 Å of both atoms' shortest: W–In 24.2 per nm² at 2.86–3.31 Å", "structure": {"cell_A": [[-3.354, 3.322, 0.0], [-3.26, -6.645, 0.0], [0.0, 0.0, 38.4]], "symbols": "In In In In In In In In In In In In In In In Si Si W W Si W W W W Si Si W W Si W W Si Si W W Si W W W W Si Si W W Si W W", "substrate_atoms": 15, "positions_from_the_learned_potential_A": [[-3.29, -3.32, 7.22], [-1.64, -1.67, 9.56], [-3.29, -3.32, 11.89], [-1.5, -1.63, 14.31], [-3.46, -3.13, 16.1], [-3.32, -0.0, 7.22], [-1.68, 1.66, 9.56], [-3.32, 0.0, 11.89], [-1.68, 1.54, 14.31], [-3.34, 0.23, 16.75], [-3.35, 3.32, 7.22], [-4.97, -1.67, 9.56], [-6.61, -3.32, 11.89], [-5.04, -1.56, 14.15], [-0.21, 0.04, 16.76], [-3.54, 1.92, 31.17], [-1.86, 0.26, 31.18], [-6.14, -2.39, 30.06], [-4.2, -0.42, 30.06], [-3.5, -3.07, 30.09], [-1.8, -1.36, 29.11], [-1.93, 1.87, 29.11], [-2.66, -3.9, 27.69], [-4.34, -2.24, 27.69], [-0.24, 0.22, 27.72], [-3.49, 0.29, 27.72], [-1.97, 1.83, 26.36], [-1.76, -1.32, 26.36], [-3.5, -3.07, 25.42], [-4.19, -0.41, 25.33], [-2.81, -5.73, 25.33], [-1.87, 0.25, 24.32], [-3.55, 1.92, 24.32], [-4.5, -4.08, 23.32], [-2.5, -2.06, 23.32], [-5.17, -1.41, 23.25], [-3.44, 0.34, 22.27], [-0.29, 0.17, 22.28], [-4.34, -2.24, 20.97], [-2.66, -3.9, 20.98], [-1.91, 1.88, 20.91], [-1.82, -1.37, 20.91], [-0.27, 0.19, 19.59], [-3.46, 0.32, 19.59], [-5.17, -1.41, 18.61], [-2.52, -2.1, 18.61], [-4.45, -4.05, 18.61]], "relaxed_positions_A": [[-3.29, -3.32, 7.22], [-1.64, -1.67, 9.56], [-3.29, -3.32, 11.89], [-1.4, -1.64, 14.4], [-3.46, -3.11, 16.15], [-3.32, -0.0, 7.22], [-1.68, 1.66, 9.56], [-3.32, 0.0, 11.89], [-1.63, 1.5, 14.37], [-3.36, 0.22, 16.84], [-3.35, 3.32, 7.22], [-4.97, -1.67, 9.56], [-6.61, -3.32, 11.89], [-5.01, -1.58, 14.13], [-0.15, 0.06, 16.84], [-3.54, 1.91, 31.29], [-1.86, 0.25, 31.29], [-6.14, -2.39, 30.17], [-4.19, -0.43, 30.17], [-3.49, -3.07, 30.21], [-1.8, -1.36, 29.23], [-1.92, 1.87, 29.23], [-2.66, -3.9, 27.81], [-4.33, -2.24, 27.81], [-0.23, 0.21, 27.84], [-3.49, 0.28, 27.84], [-1.97, 1.82, 26.48], [-1.76, -1.32, 26.48], [-3.49, -3.07, 25.54], [-4.18, -0.41, 25.45], [-2.81, -5.73, 25.45], [-1.87, 0.25, 24.44], [-3.54, 1.91, 24.44], [-4.48, -4.07, 23.45], [-2.51, -2.07, 23.45], [-5.17, -1.41, 23.35], [-3.42, 0.35, 22.35], [-0.31, 0.15, 22.35], [-4.33, -2.24, 21.07], [-2.65, -3.91, 21.07], [-1.89, 1.9, 21.01], [-1.83, -1.4, 21.01], [-0.28, 0.19, 19.7], [-3.46, 0.32, 19.7], [-5.17, -1.41, 18.74], [-2.54, -2.12, 18.7], [-4.43, -4.04, 18.7]], "largest_force_eV_per_A": 0.049}, "notes_on_the_results": {"warnings": ["The calculated cell of In differs in shape from its measured one by over 5%, so the fit and the strains may not be the real crystal's."]}, "run_times": ["structure search with the learned potential PET-MAD and D3 (47 atoms): 126 s on 16 vCPUs (AMD EPYC).", "r²SCAN+rVV10 relaxation of a slab in our DFT code, 7 runs (15 to 47 atoms): 32 to 69 s each on 16 vCPUs (AMD EPYC, Intel Xeon).", "r²SCAN+rVV10 single point of a slab in our DFT code, 7 runs (15 to 47 atoms): 21 to 114 s each on 16 vCPUs (AMD EPYC, Intel Xeon)."]}